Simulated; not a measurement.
{"formula": "Y6FeSi2S14", "space_group": "P3", "property": "band gap and magnetic moments under pressure", "method": {"name": "r²SCAN, from cells of slightly less and more volume with the shape and atoms relaxed, at 0 K", "program": "dft", "known_error": "In our tests of r²SCAN on nine mostly stiff crystals without moments, the gap's dE/d ln V was on average 1.0 eV from the measured one and its dE/dP 7 meV per GPa, though a soft crystal's error per GPa can be many times that, and those tests say nothing of a magnet's slopes."}, "notes": ["The remaining notes are on the crystal's structure and ground state.", "r²SCAN can choose the wrong magnetic order, or give one to a crystal that really has none."], "caution": "The crystal's structure or ground state is in some doubt; see the notes after the results.", "values": {"gap_slope_with_pressure_meV_per_GPa": null, "gap_slope_with_log_volume_eV": null, "least_direct_gap_slope_with_log_volume_eV": null, "log_moment_slope_with_log_volume": null, "hydrostatic_bulk_modulus_GPa": null}, "structure": {"cell": {"a": 9.82, "c": 5.695}, "sites": [["Y", "3d", 0.1311, 0.358, 0], ["Y", "3d", 0.356, 0.2253, 0.4982], ["Fe", "1a", 0, 0, 0.7859], ["Si", "1b", "1/3", "2/3", 0.4159], ["Si", "1c", "2/3", "1/3", 0.9094], ["S", "1b", "1/3", "2/3", 0.7841], ["S", "1c", "2/3", "1/3", 0.278], ["S", "3d", 0.0927, 0.2463, 0.5449], ["S", "3d", 0.1057, 0.5832, 0.2678], ["S", "3d", 0.2478, 0.1568, 0.0244], ["S", "3d", 0.5233, 0.1057, 0.7617]], "relaxed_in": "r²SCAN", "starting_structure": "a calculated one from the Materials Project"}, "ground_state": {"method": "r²SCAN", "program": "dft", "energy_above_hull_meV_per_atom": 0, "band_gap_eV": 0.98, "magnetic_order": "antiferromagnetic", "kind_of_order_is_decided_in_this_method": false}, "notes_on_the_results": {"notes": ["Under pressure the cell's shape doesn't follow smoothly, so the numbers that follow may be far off, and don't count as results. With 2% less and more volume (steps of 0.02 in ln V), and the shape and atoms relaxed, in the same magnetic order, the pressure changes by +1.54 and −1.35 GPa, which is a bulk modulus of 72.4 GPa. Each 1% of volume changes a by 0.24% and c by 0.52%. The r²SCAN gap changes by +4 meV when squeezed and by −4 meV when stretched, so dE/d ln V is −0.21 eV and dE/dP is 2.9 meV per GPa. The least direct gap changes by +6 meV when squeezed and by −7 meV when stretched, so its dE/d ln V is −0.33 eV and its dE/dP is 4.6 meV per GPa. The integral of the spin density's size, which is 0.18 μB per atom, changes by −0.04% when squeezed and by +0.03% when stretched, so d ln m/d ln V is 0.02.", "The remaining notes are on the crystal's structure and ground state.", "The magnetic order is undecided, since the lowest states are too close to rank with confidence.", "A distortion to a lower symmetry strains the crystal by up to 0.4% and shifts atoms by up to 0.04 Å, which is averaged out in the structure that is given.", "Without a U, the gap in r²SCAN of a compound with moments on an open d shell can be several times too narrow."]}, "run_times": {"this_property": ["r²SCAN relaxation in a fixed cell, 11 runs (46 atoms, 48 k-points, spin-polarised): from 4.7 min (3 steps) to 19 min (11 steps) on 16 vCPUs (AMD EPYC), summing to 93 min.", "r²SCAN single point with band energies, 3 runs (46 atoms, 48 k-points, bands at 71 k-points, spin-polarised): 3.4 to 5.6 min each on 16 vCPUs (AMD EPYC), summing to 12 min.", "Together these used 28 vCPU-hours."]}}